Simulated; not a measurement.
{"formula": "RbMgInBr6", "space_group": "P-31c", "property": "spin–orbit splittings at the band edges", "method": {"name": "r²SCAN with spin–orbit coupling", "program": "dft", "known_error": "In our tests on 11 semiconductors with no atom heavier than tellurium, r²SCAN's split-off energies were typically 5% under the measured ones (in Carrier and Wei, arXiv:cond-mat/0403409), while its gaps are usually too narrow, and its spin splittings have had only one test against measurement (Sakano et al., arXiv:1205.3005)."}, "notes": ["The bands, and so the gap, were made self-consistent with spin–orbit coupling, with no atom moved.", "The crystal has an inversion, which with time reversal keeps every level twofold, so no band's spins are split.", "The remaining notes are on the crystal's structure and ground state.", "The gap of a halide in r²SCAN+rVV10 is typically 25 to 35% too narrow, by our tests."], "values": {"r²SCAN_gap_without_the_coupling_eV": 3.48, "r²SCAN_gap_with_the_coupling_eV": 3.34, "valence_top_at": "Γ", "conduction_bottom_at": "Γ", "valence_spin_splitting_meV": 0, "valence_spin_splitting_coefficient_α_eV_Å": 0, "conduction_spin_splitting_meV": 0, "conduction_spin_splitting_coefficient_α_eV_Å": 0}, "structure": {"cell": {"a": 6.895, "c": 15.059}, "sites": [["Rb", "2b", 0, 0, 0], ["Mg", "2c", "1/3", "2/3", 0.25], ["In", "2d", "2/3", "1/3", 0.25], ["Br", "12i", 0.0019, 0.3686, 0.1475]], "relaxed_in": "r²SCAN+rVV10", "starting_structure": "a calculated one from the Alexandria database"}, "ground_state": {"method": "r²SCAN+rVV10", "program": "dft", "energy_above_hull_meV_per_atom": 25, "magnetic_order": "none"}, "notes_on_the_results": {"notes": ["Without the coupling, neither edge is a threefold level that lies clear of the other bands, so no split-off energy is given."]}, "run_times": {"this_property": ["r²SCAN single point, 2 runs (18 atoms): 6 s (32 k-points) and 7 s (75 k-points) on 4 vCPUs (AMD EPYC).", "r²SCAN single point with band energies, 2 runs (18 atoms, 32 k-points): 7 s (bands at 21 k-points) and 10 s (bands at 29 k-points) on 16 vCPUs.", "r²SCAN single point with band energies (18 atoms, 32 k-points, bands at 12 k-points): 8 s on 4 vCPUs (AMD EPYC).", "r²SCAN+SOC single point with band energies (18 atoms, 32 k-points, with a search for the band edges over many further k-points): 9 s on 16 vCPUs (AMD EPYC).", "Together these used 8.3 vCPU-minutes."]}}